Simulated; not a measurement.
{"step": "SiBr3CH3* → SiBr2CH3* + Br*", "face": "W(110)", "about": "Part of a network of reactions for the thermal atomic layer deposition of W on itself. The slab was cut from the crystal at rev-vdW-DF2's lattice (a = 3.172 Å), and is 6.7 Å thick, with its lowest 50% of atoms held. In rev-vdW-DF2's tests of this slab with Cl, CO and an adatom, a finer k-mesh than the energies' moved an energy of adsorption by up to 0.04 eV (2.1%), a wider cell (where the site was the same) by 0.010 eV (0.5%), and more held layers by 0.02 eV (0.8%), where the percentages are of those energies' mean size.", "method": "Plane-wave PAW DFT in our DFT code. rev-vdW-DF2 made the structures and vibrations, from starts that learned potentials proposed, and r²SCAN+rVV10, optB88-vdW and RPBE are single points on those structures. optB88-vdW is close kin to rev-vdW-DF2, so their agreement shows little, and RPBE has no dispersion, so it binds large fragments too weakly. A star marks what is adsorbed. Each fragment is alone in its cell on a clean face, where a film that grows is crowded and rough. Energies are electronic, with no zero-point energy unless they say so. The slab is W64, with its lowest 32 atoms held, in a cell of 1.14 nm² by 25 Å, with a dipole correction. Its k-mesh is 3×3 for structures and 3×3 for energies, which are extrapolated from a Gaussian smearing of 0.2 eV. Each energy had a search for lower electronic states. rev-vdW-DF2's also tested for a magnet, and the other methods have spin only where it found one. Wavenumbers are with the slab held still, so by the reduced mass the stretch of a bond to one of its atoms is too low, by up to about half where that atom is much the lighter. Reactants and products are each at their lowest found, and apart, from runs that aren't among those timed here. For a metal complex that any cycle doses, a whole silane, H2, O2, O3 and N2O, that is only among the forms in which it lands from the gas. Free molecules and solids were relaxed in rev-vdW-DF2 too, in cells and meshes of their own, and each method has one cutoff for them and the slab. Atoms count as bonded within 1.22 times the sum of their covalent radii plus 0.1 Å, and hollows of different stacking aren't told apart.", "search": "The learned potential PET-MAD began 18 scans and 40 guesses with the bonds half made, and refined the lowest, which it also tried at 24 other places. Another learned potential climbed from 32 copies of the lowest tops. DFT tried 4 of the lowest paths, and a lower one may exist. Moves between sites and conformers are taken to be faster than the step. One calculator jumped between all these structures, which is the likely cause of any warning on its trajectory's energy.", "known_errors": ["Against 15 barriers of small molecules on Ru, Rh, Ir and NiAl, derived from measurements (three are those of functionals that match molecular beams, one of them RPBE), the mean absolute error was 0.41 eV (46% of the mean size) in rev-vdW-DF2, 0.50 (55%) in r²SCAN+rVV10, 0.35 (39%) in optB88-vdW and 0.16 (18%) in RPBE. On average rev-vdW-DF2 put the 7 from the gas 0.56 eV (77%) too low, the 5 splittings on the surface 0.29 eV (31%) too low and the 3 recombinations 0.28 eV (22%) too high. In rev-vdW-DF2, 29 differences between them of over 0.2 eV (0.87 on average) were 58% off, and 86% had the right sign. So rev-vdW-DF2 missed our pass mark (0.2 eV and 25%, with differences under 50% off and 85% right in sign). RPBE met it. Trends between faces are barely tested. No measured case had a halogen, a precursor or a large ligand, or was on Mo or a silicide.", "A random 162 steps were searched again on PET-MAD alone, about three times as hard and from another seed. In rev-vdW-DF2 its top was over 0.1 eV lower (about 14% of a typical barrier) in 24, and that much higher in 11. Only 10 of the lower ones were converged saddles that lead to the products, and those were at most 0.5 eV lower.", "As a test of the program alone, VASP made r²SCAN+rVV10 single points on the same structures for 1099 steps of smaller fragments without spin. Its barriers differed from our DFT code's by a mean 0.004 eV (0.6% of their mean size), and by at most 0.03."], "outcome": "The top is a saddle that was converged on DFT's forces, with a negative curvature along its mode. DFT relaxations from its two sides gave the structures before and after it. Those could stop at 0.05 eV/Å, so either may be a shelf and no true minimum.", "top_above_the_reactants_eV": {"rev-vdW-DF2": 0.06, "r²SCAN+rVV10": 0.16, "optB88-vdW": 0.07, "RPBE": 0.11, "range": "0.10 eV, of values near zero (0.10 eV without RPBE)"}, "top_above_the_free_molecule_eV": {"rev-vdW-DF2": -0.88, "r²SCAN+rVV10": -0.92, "optB88-vdW": -0.88, "RPBE": 0.5, "range": "1.42 eV, 179% of their mean size (0.04 eV without RPBE)", "signs": "differ, but only by RPBE's"}, "reaction_energy_eV": {"rev-vdW-DF2": -2.65, "r²SCAN+rVV10": -2.88, "optB88-vdW": -2.57, "RPBE": -2.49, "range": "0.39 eV, 15% of their mean size (0.31 eV without RPBE)", "signs": "agree"}, "rates": {"about": "By transition-state theory, at kT/h over the highest in free energy of the top and the two sides, with no tunnelling, diffusion or count of equivalent paths. Where two fragments meet, a constant is per site, and is to be multiplied by both coverages. The adsorbate's atoms vibrate harmonically on a rigid slab, with imaginary modes and those under 50 cm⁻¹ raised to that, which understates the entropy of what is loosely bound.", "°C": [200, 300, 400], "forward": {"rev-vdW-DF2_zero_point_change_to_the_top_eV": -0.03, "rev-vdW-DF2_prefactor_over_the_top_at_300_°C_per_s": "5.3e+12", "log10_rate_constant_per_s": {"rev-vdW-DF2": [12.3, 12.4, 12.5], "r²SCAN+rVV10": [11.2, 11.5, 11.7], "optB88-vdW": [12.3, 12.4, 12.5], "RPBE": [11.8, 12.0, 12.1], "range": [1.1, 0.9, 0.8], "range_without_RPBE": [1.1, 0.9, 0.8]}}, "backward": {"rev-vdW-DF2_zero_point_change_to_the_top_eV": -0.02, "rev-vdW-DF2_prefactor_over_the_top_at_300_°C_per_s": "1.3e+13", "log10_rate_constant_per_s": {"rev-vdW-DF2": [-15.6, -10.6, -7.0], "r²SCAN+rVV10": [-19.1, -13.5, -9.5], "optB88-vdW": [-14.8, -9.9, -6.5], "RPBE": [-14.4, -9.6, -6.2], "range": [4.7, 3.9, 3.3], "range_without_RPBE": [4.3, 3.6, 3.0]}}, "from_the_gas": {"about": "Of an ideal gas that is trapped at every collision, and then either leaves or takes this step, on 15 sites a nm².", "collisions_per_site_and_s_at_10_Pa": [4800.0, 4400.0, 4000.0], "log10_chance_per_collision": {"rev-vdW-DF2": [0.0, 0.0, 0.0], "r²SCAN+rVV10": [0.0, 0.0, 0.0], "optB88-vdW": [0.0, 0.0, 0.0], "RPBE": [-9.6, -8.5, -7.7], "range": [9.6, 8.5, 7.7], "range_without_RPBE": [0.0, 0.0, 0.0]}}}, "in_rev-vdW-DF2": {"apart": {"SiBr3CH3*": "Br to 1 W (×3)", "Br*": "Br to 3 W", "SiBr2CH3*": "Si to 3 W; Br to 1 W (×2)"}, "along_the_path": {"before": {"eV_against_the_top_on_the_structures_mesh": -0.07, "parting_Si5–Br7_Å": 2.28, "bonded": "Br to 1 W (×3)"}, "top": {"eV_against_the_top_on_the_structures_mesh": 0.0, "parting_Si5–Br7_Å": 2.48, "bonded": "Br to 1 W (×3)"}, "after": {"eV_against_the_top_on_the_structures_mesh": -0.96, "parting_Si5–Br7_Å": 3.99, "bonded": "Br to 1 W; Br to 3 W (×2)"}}, "at_the_top": {"bonds_to_the_slab_Å": {"Br6–W(s)": [2.76], "Br7–W(s)": [2.67], "Br8–W(s)": [2.76]}, "own_bonds_Å": {"C1–H2": 1.1, "C1–H3": 1.1, "C1–H4": 1.1, "C1–Si5": 1.88, "Si5–Br6": 2.33, "Si5–Br7": 2.48, "Si5–Br8": 2.33}, "bader_charge_e": -0.37, "bader_charges_e": {"C1": -0.72, "H2": 0.05, "H3": 0.04, "H4": 0.04, "Si5": 1.88, "Br6": -0.59, "Br7": -0.47, "Br8": -0.59}, "work_function_eV": {"clean": 5.02, "with_it": 3.71}, "d_band_centre_of_the_bonded_atoms_when_clean_eV": 0.0, "largest_move_of_a_slab_atom_Å": 0.06, "wavenumbers_cm-1": "113i 28 31 40 68 73 83 87 110 120 124 127 177 301 340 660 704 738 1209 1387 1392 2944 3030 3035", "structure_Å": "C1 0.00 0.00 5.60; H2 0.88 -0.62 5.84; H3 0.13 1.00 6.03; H4 -0.90 -0.46 6.04; Si5 -0.21 0.15 3.73; Br6 -0.37 -1.98 2.81; Br7 -1.99 1.40 2.53; Br8 1.74 1.01 2.81; W(s) -0.36 -1.72 0.06; W(s) -1.25 0.88 0.01; W(s) 1.50 0.90 0.06"}}, "notes": ["SiBr3CH3* is taken as it lands from the gas, with no full bond from its Si to the slab. A form with one may be much lower, and may be the one in which it lands on another face.", "In RPBE the reactant lies above the free molecule at this structure, so that method's rates here mean little."], "run_times": ["a search for a fragment's poses with the learned potential PET-MAD (72 atoms): 253 s on 16 vCPUs (AMD EPYC).", "a search for a step's saddles with the learned potential PET-MAD (72 atoms): 1,224 s on 16 vCPUs (Intel Xeon).", "rev-vdW-DF2 search for a saddle and its ends in our DFT code, with the learned potential PET-MAD choosing the steps, 2 runs (72 atoms): 2,531 to 2,742 s each on 16 vCPUs (Intel Xeon).", "rev-vdW-DF2 relaxation of a slab in our DFT code (64 atoms): 78 s on 16 vCPUs (Intel Xeon).", "rev-vdW-DF2 single point on a slab in our DFT code, with a search for lower electronic states, 3 runs (64 to 72 atoms): 122 to 2,102 s each on 16 vCPUs (AMD EPYC, Intel Xeon).", "r²SCAN+rVV10 single point on a slab in our DFT code, with a search for lower electronic states, 2 runs (64 to 72 atoms): 151 to 338 s each on 16 vCPUs (AMD EPYC, Intel Xeon).", "optB88-vdW single point on a slab in our DFT code, with a search for lower electronic states, 2 runs (64 to 72 atoms): 45 to 65 s each on 16 vCPUs (AMD EPYC).", "RPBE single point on a slab in our DFT code, with a search for lower electronic states, 2 runs (64 to 72 atoms): 29 to 65 s each on 16 vCPUs (AMD EPYC).", "searches for saddles and their ends with a learned potential, and not DFT (72 atoms): 25 s on one shared H100.", "rev-vdW-DF2 force constants of an adsorbate by finite differences in our DFT code, 2 runs (72 atoms): 663 to 1,623 s each on 16 vCPUs (AMD EPYC)."]}